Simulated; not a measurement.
{"formula": "YRh2Zn", "space_group": "P4/mmm", "property": "relaxed structure and formation energy", "method": {"name": "r²SCAN", "program": "dft", "known_error": "On alloys and other crystals with few anions or none in our tests, it missed measured formation enthalpies by 0.05 eV per atom and volumes by 1.5% on average. Its competing phases and elements may have used any of our builds. Put on one zero, their energies agreed within 0.13 meV per atom in nine of ten, but about one magnetic run in fifty ended in another state."}, "notes": ["A learned potential took the relaxation's first steps, and DFT finished it. No distortion of lower symmetry was looked for, except any that an order of spins or orbitals brings, so the crystal may be unstable against one.", "The hull is built from a list of measured and predicted phases of these elements, in the same method. Most of those were relaxed by a learned potential and then loosely by DFT, which in a few left the potential's cell as it was.", "In our tests the cohesive energies of 22 transition metals missed by 0.4 eV per atom on average, and a compound carries its elements' errors in proportion.", "The states at the Fermi level are averaged over about 0.1 eV.", "The formation energy is relative to hcp Y (ferromagnetic in r²SCAN, unlike the real metal; the moments lower that metal by about 40 meV per Y atom), fcc Rh and hcp Zn."], "values": {"formation_energy_eV_per_atom": -0.677, "energy_above_hull_meV_per_atom": 14, "cohesive_energy_eV_per_atom": 4.79, "band_gap_eV": 0.0, "states_at_fermi_level_per_eV_per_atom": 0.38, "unenhanced_sommerfeld_coefficient_mJ_per_K2_per_mol_of_atoms": 0.9, "density_g_per_cm3": 9.19, "volume_Å3_per_atom": 16.27, "magnetic_order": "none", "dimensions_of_bonding": 3, "is_polar": false, "nearest_neighbours_Å": {"Rh–Zn": 2.78, "Y–Rh": 2.78}, "neighbours": {"Y": "8 Rh at 2.78 Å, 4 Zn at 3.02 Å and 2 Y at 3.56 Å", "Rh": "4 Y at 2.78 Å, 4 Zn at 2.78 Å and 4 Rh at 3.02 Å [cuboctahedron]", "Zn": "8 Rh at 2.78 Å and 4 Y at 3.02 Å [cuboctahedron]"}, "shortest_distances_of_other_pairs_Å": {"Zn–Zn": 3.56}, "lowest_mixture_of_other_formulas": [{"formula": "Y2Rh3Zn", "space_group": "R-3m", "share_of_atoms": 0.643, "formation_energy_eV_per_atom": -0.77, "structure_is_by_analogy": true}, {"formula": "Rh3Zn4", "space_group": "R-3", "share_of_atoms": 0.25, "formation_energy_eV_per_atom": -0.451, "structure_is_from": "Alexandria"}, {"formula": "YRh2", "space_group": "Fd-3m", "share_of_atoms": 0.107, "formation_energy_eV_per_atom": -0.774, "structure_is_from": "the Materials Project"}], "energy_above_that_mixture_meV_per_atom": 14}, "structure": {"cell": {"a": 4.273, "c": 3.564}, "sites": [["Y", "1a", 0, 0, 0], ["Rh", "2e", 0, 0.5, 0.5], ["Zn", "1c", 0.5, 0.5, 0]], "relaxed_in": "r²SCAN", "before_relaxation": {"source": "a calculated one from the Open Quantum Materials Database", "space_group": "P4/mmm", "cell": {"a": 4.314, "c": 3.604}, "sites": [["Y", "1a", 0, 0, 0], ["Rh", "2e", 0, 0.5, 0.5], ["Zn", "1c", 0.5, 0.5, 0]]}}, "notes_on_the_results": {"notes": ["Another structure of this formula, one built by analogy with a form of YRh₂Ge, in space group P6_3/mmc, lies 4 meV per atom below the crystal, which counts as a tie, and its volume is about 5% larger.", "The relaxed crystal is itself among the listed phases, one from OQMD.", "No lower state came from starting with parallel spins."]}, "run_times": {"relaxation_and_ground_state": ["The learned potential PET-MAD, first guess at the structure, which DFT may not use (4 atoms): 11 s on 4 vCPUs (AMD EPYC).", "r²SCAN single point, 4 runs (4 atoms): from 5 s (128 k-points, spin-polarised) to 8 s (448 k-points, spin-polarised, light settings) on 4 vCPUs (AMD EPYC), summing to 26 s.", "r²SCAN relaxation (4 atoms, 588 k-points, 5 steps): 6 s on 4 vCPUs (AMD EPYC).", "r²SCAN relaxation (4 atoms, 3,146 k-points, 6 steps): 12 s on 16 vCPUs (AMD EPYC).", "r²SCAN single point with band energies (4 atoms, 686 k-points, bands at 298 k-points): 12 s on 4 vCPUs (AMD EPYC).", "Together these used 6.9 vCPU-minutes."]}}